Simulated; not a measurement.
{"formula": "HfZr2IrAu2Al3", "space_group": "Amm2", "property": "surface energy and work function", "of": {"face": "(0 1 1)", "terminations": ["Al, with ZrIrAl at 1.40 Å, Al at 2.80 Å, Au at 3.35 Å and Hf at 3.77 Å beneath it as cut", "Au, with Zr at 0.43 Å beneath it as cut"]}, "method": {"name": "r²SCAN on a slab", "program": "dft", "known_error": "In our r²SCAN tests, work functions were 0.2 eV too low on average and up to 0.7 (37 faces of 16 crystals), and five elements' mean surface energies within 21% of measurement; compounds' are untested."}, "notes": ["The surface stress is rough: in our test on one face of a metal, it went from 0.8 to 1.9 N/m with the mesh and the thickness.", "The cut breaks 14.4 Zr–Al (3.15 to 3.16 Å), 10.8 Au–Al (2.61 to 2.63 Å), 7.2 Hf–Al (3.16 Å), 7.2 Zr–Au (2.91 Å), 3.6 Hf–Zr (3.55 Å), 3.6 Zr–Ir (2.77 Å) and 3.6 Zr–Zr (3.55 Å) bonds per nm², for the two new faces together.", "The slab's two sides differ, so its energy and stress are their means, and any pair of numbers is in the order of the terminations.", "The slab is bare and stoichiometric. A learned potential (PET-OMat) chose its cut and starting positions, from which r²SCAN relaxed it, with its middle held. A reconstruction may have been missed, and no other thickness was tried.", "The values leave out spin–orbit coupling."], "structure": {"cell": {"a": 4.117, "b": 11.634, "c": 6.768}, "sites": [["Hf", "2a", 0, 0, 0], ["Zr", "4d", 0, 0.2045, 0.3894], ["Ir", "2a", 0, 0, 0.5978], ["Au", "4e", 0.5, 0.1648, 0.093], ["Al", "2b", 0.5, 0, 0.3549], ["Al", "4e", 0.5, 0.1205, 0.7135]], "relaxed_in": "r²SCAN", "starting_structure": "a calculated one from the Open Quantum Materials Database", "slab": {"atoms": 27, "thickness_A": 17.6, "surface_cell": {"a": 4.12, "b": 6.73, "gamma": 90.0}}}, "values": {"mean_surface_energy_J_per_m2": 1.93, "work_function_eV": [4.12, 4.29], "mean_tensile_surface_stress_averaged_over_directions_N_per_m": 1.4, "outer_atoms_move_out_from_slab_middle_A": [{"Al": -0.23}, {"Au": -0.11}]}, "ground_state": {"method": "r²SCAN", "program": "dft", "energy_above_hull_meV_per_atom": 0, "magnetic_order": "none"}, "notes_on_the_results": {"notes": ["Another cut of this face gives 1.95 J/m², as the mean of its two sides."]}, "run_times": {"this_property": ["The learned potential PET-OMat, first guess at the structure, which DFT may not use (9 atoms): 8 s on 4 vCPUs (Intel Xeon).", "The learned potential PET-OMat, screening and relaxations of candidate slabs, 4 runs (at most 112 atoms): from 21 s (1 face) to 3.4 min (12 faces) on 16 vCPUs, summing to 5.3 min.", "r²SCAN relaxation in a fixed cell, 4 runs (27 atoms, cell with vacuum): from 77 s (36 k-points, 6 steps) to 2.2 min (54 k-points, 5 steps) on 16 vCPUs (Intel Xeon), summing to 6.3 min.", "r²SCAN single point, 7 runs: from 51 s (9 atoms, 1,344 k-points) to 2.2 min (27 atoms, 126 k-points, cell with vacuum) on 16 vCPUs (Intel Xeon), summing to 8.6 min.", "Together these used 5.4 vCPU-hours.", "These runs were for 4 cuts of its faces together."]}}